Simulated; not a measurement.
{"formula": "CuBr", "space_group": "F-43m", "property": "large polarons", "method": {"name": "r²SCAN, by Fröhlich's model and Feynman's solution of it, from the band masses, the Born charges and the vibrations at Γ", "program": "dft", "known_error": "In our tests on six simple semiconductors and halides, the electrons' coupling lay within 20% of the value that follows from measurements in five (listed by Devreese, arXiv:cond-mat/0004497) and was half of it in CuCl (whose measured phonon we took from memory), and holes, edges of d or f bands and compounds of Pb, Bi or Po weren't tested."}, "notes": ["Spin–orbit coupling is left out. Where an edge is made of the levels of Br, other than s levels, it can change that carrier's mass severalfold, and the other values change with the mass.", "Masses are in electron masses, at the polar phonons' energy from each band edge, and α is the Fröhlich coupling. The model leaves out short-range forces, which can trap a carrier whatever its α.", "The remaining notes are on the crystal's structure and ground state.", "Another structure of this formula, one from Alexandria in space group I4/m, lies 42 meV per atom below the crystal.", "A real form can lie above another if it is made at high pressure or temperature. DFT can also misrank two forms, as r²SCAN puts rutile above anatase, and hcp Co above bcc.", "r²SCAN binds monovalent Cu in halides too weakly against divalent Cu and the metal, by 0.3 to 0.5 eV for each Cu atom in our tests against measurement. So it makes the real CuCl, CuBr and CuI unstable, and halides with less Cu too stable.", "r²SCAN puts Cu's and Ag's filled d levels too high, so such a compound's gap is typically 1 to 2 eV too narrow, and can close."], "caution": "Some of these results are doubtful; see the notes after them.", "structure": {"cell": {"a": 5.655}, "sites": [["Cu", "4a", 0, 0, 0], ["Br", "4c", 0.25, 0.25, 0.25]], "relaxed_in": "r²SCAN", "starting_structure": "a measured one from the Crystallography Open Database"}, "values": {"electron_frohlich_coupling": 0.681, "electron_polaron_binding_meV": 13, "electron_polaron_mass_m_e": 0.21, "hole_frohlich_coupling": 1.71, "hole_polaron_binding_meV": 34, "hole_polaron_mass_m_e": 1.9, "mean_longitudinal_polar_phonon_meV": 20}, "ground_state": {"method": "r²SCAN", "program": "dft", "energy_above_hull_meV_per_atom": 48, "magnetic_order": "none"}, "notes_on_the_results": {"notes": ["ε∞ is 5.08 and ε₀ is 7.27, and 1/ε∞ − 1/ε₀, as a mean over directions, is 0.0592. The longitudinal polar modes that screen most lie at about 20 meV.", "Electrons, at Γ: the conductivity mass is 0.19, and α uses ⟨√m⟩² = 0.19. Summed over the polar modes, α is 0.68, and with a mean phonon of 20 meV the length √(ħ/2mω) is 31.9 Å. The polaron is bound by 13.5 meV, and its mass is 0.21.", "Holes, at Γ: the conductivity mass is 1.3, and α uses ⟨√m⟩² = 1.2, over 3 bands. Summed over the polar modes, α is 1.71, and with a mean phonon of 20 meV the length √(ħ/2mω) is 12.7 Å. The polaron is bound by 34.3 meV, and its mass is 1.9. The bands' mixing, which is left out, would make the polaron heavier. By direction and band, the masses run from about 0.27 to 4.1 or more, so one mass stands for them only roughly.", "With so narrow a calculated gap, ε∞ and a light band's mass can be far off, and the polarons' values with them."]}, "run_times": {"this_property": ["r²SCAN DFPT Γ-point phonons, permittivity and Born charges with their ground state (2 atoms, 8×8×8 k-mesh, 11×11×11 k-mesh for the density and further k-points of its own for the field's response): 11 s on 4 vCPUs (AMD EPYC 9R45).", "r²SCAN single point with band energies (2 atoms, 8×8×8 k-mesh, bands at 49 k-points): 5 s on 4 vCPUs (AMD EPYC).", "Together these used 64 vCPU-seconds."]}}